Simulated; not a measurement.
{"formula": "Mg3Cu8Ga", "space_group": "R3m", "property": "plasma frequency and Fermi velocity", "method": {"name": "r²SCAN", "program": "The DFT code and BoltzTraP2 26.3.1", "known_error": "In our tests on 28 metals, its plasma frequencies missed the measured ones by 13% in the median and were mostly too high, most of all in the magnets Fe and FeSn, at 1.7 and 2.6 times the measured."}, "notes": ["BoltzTraP2 interpolated the bands from 1030 irreducible k-points. The sums over the Fermi surface are at 300 K, without spin–orbit coupling. The plasma frequency is Drude's, unscreened. All electrons are taken to have one mean free path λ, which isn't calculated. Correlations that make electrons heavier are left out."], "structure": {"cell": {"a": 4.878, "c": 23.977}, "sites": [["Mg", "3a", 0, 0, 0], ["Mg", "3a", 0, 0, 0.1266], ["Mg", "3a", 0, 0, 0.5042], ["Cu", "3a", 0, 0, 0.3143], ["Cu", "3a", 0, 0, 0.8144], ["Cu", "9b", 0.1669, 0.8331, 0.3973], ["Cu", "9b", 0.1666, 0.8334, 0.898], ["Ga", "3a", 0, 0, 0.6275]], "relaxed_in": "r²SCAN", "starting_structure": "a calculated one from the Alexandria database"}, "values": {"plasma_frequency_eV": 6.04, "rms_fermi_velocity_1e5_m_per_s": 7.07, "resistivity_times_mean_free_path_1e-16_ohm_m2": 10.6, "lowest_plasma_frequency_eV": 5.77, "highest_plasma_frequency_eV": 6.55, "resistivity_times_mean_free_path_along_best_axis_1e-16_ohm_m2": 9.12, "resistivity_times_mean_free_path_along_worst_axis_1e-16_ohm_m2": 11.6}, "ground_state": {"method": "r²SCAN", "program": "dft", "energy_above_hull_meV_per_atom": 46, "magnetic_order": "none"}, "notes_on_the_results": {"notes": ["The plasma frequency is 5.77 eV in the ab plane and 6.55 along c, with a root mean square of 6.04. On their own k-mesh, these sums have 0.38 states per eV and atom at the Fermi level.", "The resistivity times λ is 11.6 × 10⁻¹⁶ Ω m² in the ab plane and 9.12 along c, with a harmonic mean of 10.6."]}, "run_times": {"this_property": ["r²SCAN single point with band energies (12 atoms, 256 k-points, bands at 58 k-points): 25 s on 4 vCPUs (AMD EPYC).", "r²SCAN single point with band energies, 7 runs (12 atoms, 256 k-points): from 16 s (bands at 144 k-points) to 36 s (bands at 515 k-points) on 16 vCPUs (AMD EPYC), summing to 3.4 min.", "BoltzTraP2, band interpolation and Boltzmann transport, 4 runs (12 atoms, 7 bands): from 12 s (396 irreducible k-points) to 17 s (144 irreducible k-points) on 4 vCPUs (AMD EPYC), summing to 58 s.", "Together these used 60 vCPU-minutes."]}}